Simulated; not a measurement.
{"formula": "HAsO2", "space_group": "Pna2_1", "property": "relaxed structure and formation energy", "method": {"name": "r²SCAN+rVV10", "program": "dft", "known_error": "On molecular and organic crystals with hydrogen in our tests, none with a Hubbard U, it put 14 formation energies 0.1 eV per atom below their measured enthalpies, and made volumes 5% too small, on average. Its competing phases and elements may have used any of our builds. Put on one zero, their energies agreed within 0.13 meV per atom in nine of ten, but about one magnetic run in fifty ended in another state."}, "notes": ["The hull is built from a list of measured and predicted phases of these elements, in the same method. Most of those were relaxed by a learned potential and then loosely by DFT, which in a few left the potential's cell as it was.", "The formation energy leaves out zero-point energy, which matters with so much hydrogen.", "A label such as O1 counts that element's sites, in the structure's order.", "Our list of phases has no other structure of this formula, so none was compared.", "The gap in r²SCAN+rVV10 is typically 20 to 30% too narrow, by our tests."], "caution": "Some of these results are doubtful; see the notes after them.", "values": {"formation_energy_eV_per_atom": -1.195, "energy_above_hull_meV_per_atom": 17, "cohesive_energy_eV_per_atom": 3.97, "band_gap_eV": 4.12, "gap_is_direct": false, "least_direct_gap_eV": 4.15, "density_g_per_cm3": 3.63, "volume_Å3_per_atom": 12.33, "magnetic_order": "none", "dimensions_of_bonding": 1, "is_polar": true, "nearest_neighbours_Å": {"H–O": 0.99, "As–O": 1.79}, "neighbours": {"H": "1 O at 0.99 Å, facing 1 O at 1.70 Å (O–H···O 176°)", "As": "3 O (1 at 1.79, 1 at 1.80 and 1 at 1.81 Å) [AsO₃ trigonal pyramid]", "O1": "1 H at 0.99 Å and 1 As at 1.80 Å", "O2": "2 As at 1.79 and 1.81 Å (123° apart)"}, "lowest_mixture_of_other_formulas": [{"formula": "As2O3", "space_group": "P2_1/c", "share_of_atoms": 0.625, "formation_energy_eV_per_atom": -1.299, "structure_is_from": "the Materials Project"}, {"formula": "H2O", "space_group": "R-3", "share_of_atoms": 0.375, "formation_energy_eV_per_atom": -1.067, "structure_is_from": "the Materials Project"}], "energy_above_that_mixture_meV_per_atom": 17}, "structure": {"cell": {"a": 8.735, "b": 5.002, "c": 4.516}, "sites": [["H", "4a", 0.0222, 0.0252, 0], ["As", "4a", 0.1188, 0.4233, 0.2032], ["O", "4a", -0.0733, 0.9272, 0.6892], ["O", "4a", 0.0681, 0.4605, 0.5839]], "relaxed_in": "r²SCAN+rVV10", "before_relaxation": {"source": "a calculated one from the Alexandria database", "space_group": "Pna2_1", "cell": {"a": 9.09, "b": 6.039, "c": 4.615}, "sites": [["H", "4a", 0.0031, 0.0319, 0], ["As", "4a", 0.0937, 0.3806, 0.1654], ["O", "4a", 0.0042, 0.8826, 0.6865], ["O", "4a", 0.0626, 0.4458, 0.5433]]}}, "notes_on_the_results": {"notes": ["DFT reaches this structure both by itself and after a learned potential has taken the relaxation's first steps. No distortion of lower symmetry was looked for, except any that an order of spins or orbitals brings, so the crystal may be unstable against one.", "The crystal's relaxation moved far from the starting structure.", "Through its 3 O, As shares corners with 2 As (As–O–As 123°).", "The strongest bonds, judged by their lengths, form chains, and the shortest contact between those is H–O at 1.70 Å. Between atoms other than H it is O–O at 2.70 Å.", "The formation energy is relative to H₂ molecules, grey As and O₂ molecules.", "No moments survive from a start with parallel spins.", "The band gap is indirect, from Γ to a point near k = (0, 0.2, 0). At their nearest, the two edges' k-points lie 0.25 Å⁻¹ apart. The least direct gap lies at Γ. Here k is in the reciprocal axes of the conventional cell."]}, "run_times": {"relaxation_and_ground_state": ["The learned potential PET-MAD, first guess at the structure, which DFT may not use (16 atoms): 16 s on 4 vCPUs (Intel Xeon).", "r²SCAN+rVV10 single point, 2 runs (16 atoms, spin-polarised): 11 s (48 k-points) and 16 s (36 k-points) on 4 vCPUs (AMD EPYC).", "r²SCAN+rVV10 relaxation, 3 runs (16 atoms): from 11 s (36 k-points, 7 steps) to 39 s (36 k-points, 13 steps) on 4 vCPUs (AMD EPYC), summing to 89 s.", "r²SCAN+rVV10 relaxation (16 atoms, 180 k-points, 2 steps): 10 s on 16 vCPUs (AMD EPYC).", "r²SCAN+rVV10 single point with band energies, 2 runs (16 atoms, 48 k-points): 20 s (bands at 11 k-points) and 87 s (bands at 87 k-points) on 4 vCPUs.", "Together these used 19 vCPU-minutes."]}}